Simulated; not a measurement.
{"material": "amorphous Si₀.₆Al₀.₄O₀.₇₂N₀.₇₂ on GaN", "family": "amorphous insulators on GaN and silicon carbide", "design": {"channel": "GaN", "host": "Si", "guest": "Al", "share": 0.4, "nitrogen": 0.5}, "what": "one periodic stack of amorphous Si₀.₆Al₀.₄O₀.₇₂N₀.₇₂ and GaN(0001), with two interfaces", "formula": "Al22Ga120H18N164O44Si34", "method": "Quenched from the melt with the learned potential PET-MAD, and partly relaxed in r²SCAN with the channel's inner planes held. The barriers use this stack's line-up, HSE06 edges for the channel, and dielectric-dependent PBE0 edges for the vibrating glass. The channel is two mirrored halves, whose backs are capped with hydrogen and face each other across a gap.", "check_against_measurements": {"summary": "Barriers for holes were compared with 18 photoemission values from three groups, mostly of simple oxides on GaN. A change of insulator within one group's values was 0.63 eV off, against 1.03 eV for predicting no change, but among the metal oxides alone it was hardly better than predicting no change. Barriers for electrons failed the same check (1.6 eV off, no better than no change), and oxynitrides, the interface's own dipole and the other properties are unchecked.", "properties": {"barrier for holes": {"bar": "missed, with an error in a change of 0.63 eV, where 0.5 was allowed and predicting no change gives 1.03", "least_change_taken_as_resolved": "0.65 eV"}}, "failed": {"barrier for electrons": "an error in a change of 1.63 eV, against a bar of 0.50 and 1.60 for predicting no change"}}, "known_limit": "Against 12 measured cases on GaN and SiC, ten of this method's conduction edges were within about 0.8 eV, as often high as low. MgO's was about 3 eV too low, and that of an oxide of Al and Ti 1.5 eV too high. So a change in the barrier for electrons between insulators was no better than predicting none.", "caveats": ["By our own rule, a cell is partly crystallised if its cations' strongest Bragg peak is over half a perfect crystal's. Glassy ones have 0.15 to 0.4 of it, and some lie between.", "The hybrid's gaps of these glasses can miss those of real films by about 2 eV either way. Silica's is 9.9 eV against a measured 8.9 (Afanas'ev and Stesmans, 2000), and MgO's barriers on GaN are 2.3 eV for holes and 0.1 for electrons, against a measured 1.2 and 2.8 (Supardan and colleagues, 2019)."], "against_photoemission": "This very pair wasn't compared. In the check's SiO₂ on GaN, the barrier for holes is within 0.1 eV of the median of 2 series of measurements (whose values span 1.2 eV). In the check's Si₃N₄ on GaN, the barrier for holes is 0.53 eV above one group's measured value. Nitrogen moves the valence edge, and this design may miss by another amount.", "quench_ps": 13.8, "partly_crystallised": false, "strongest_bragg_peak_of_the_cations": 0.255, "barriers_ev": {"electrons": 2.81, "holes": -0.126}, "r2scan_gap_at_one_k_point_ev": 0.049, "largest_force_left_ev_angstrom": 0.099, "structure_from_learned_potential": {"lattice_angstrom": [[9.567, 5.524, 0.0], [-9.567, 5.524, 0.0], [0.0, 0.0, 47.674]], "sites_fractional": [["Ga", 0.0004, 0.498, 0.5903], ["Ga", 0.1629, 0.8295, 0.5859], ["Ga", 0.9966, 0.0092, 0.5897], ["Ga", 0.1667, 0.3343, 0.5892], ["Ga", 0.3223, 0.6799, 0.5852], ["Ga", 0.3238, 0.1637, 0.5844], ["Ga", 0.4895, 0.4992, 0.5828], ["Ga", 0.6627, 0.8341, 0.587], ["Ga", 0.495, 0.0033, 0.5856], ["Ga", 0.6644, 0.3354, 0.587], ["Ga", 0.8241, 0.6716, 0.5963], ["Ga", 0.8235, 0.1622, 0.5855], ["N", 0.1533, 0.6597, 0.5716], ["N", 0.3296, 0.0015, 0.5726], ["N", 0.1619, 0.1685, 0.5727], ["N", 0.328, 0.5103, 0.5755], ["N", 0.4972, 0.8366, 0.5749], ["N", 0.4943, 0.3343, 0.5752], ["N", 0.6626, 0.6641, 0.5764], ["N", 0.8278, 0.9979, 0.5739], ["N", 0.6618, 0.1688, 0.5727], ["N", 0.8335, 0.5083, 0.5788], ["N", 0.992, 0.8342, 0.5789], ["N", 0.9959, 0.329, 0.5762], ["Ga", 0.1645, 0.6654, 0.5321], ["Ga", 0.3329, 0.9998, 0.5325], ["Ga", 0.1651, 0.1664, 0.533], ["Ga", 0.3309, 0.5005, 0.5333], ["Ga", 0.5002, 0.834, 0.5333], ["Ga", 0.4996, 0.3323, 0.533], ["Ga", 0.6689, 0.6674, 0.534], ["Ga", 0.8339, 0.0003, 0.5334], ["Ga", 0.6664, 0.1669, 0.5326], ["Ga", 0.8352, 0.5031, 0.5357], ["Ga", 0.9978, 0.8333, 0.5355], ["Ga", 0.0001, 0.3336, 0.5345], ["N", 0.0, 0.5, 0.5206], ["N", 0.1667, 0.8333, 0.5206], ["N", 0.0, 0.0, 0.5206], ["N", 0.1667, 0.3333, 0.5206], ["N", 0.3333, 0.6667, 0.5206], ["N", 0.3333, 0.1667, 0.5206], ["N", 0.5, 0.5, 0.5206], ["N", 0.6667, 0.8333, 0.5206], ["N", 0.5, 0.0, 0.5206], ["N", 0.6667, 0.3333, 0.5206], ["N", 0.8333, 0.6667, 0.5206], ["N", 0.8333, 0.1667, 0.5206], ["Ga", 0.0, 0.5, 0.4796], ["Ga", 0.1667, 0.8333, 0.4796], ["Ga", 0.0, 0.0, 0.4796], ["Ga", 0.1667, 0.3333, 0.4796], ["Ga", 0.3333, 0.6667, 0.4796], ["Ga", 0.3333, 0.1667, 0.4796], ["Ga", 0.5, 0.5, 0.4796], ["Ga", 0.6667, 0.8333, 0.4796], ["Ga", 0.5, 0.0, 0.4796], ["Ga", 0.6667, 0.3333, 0.4796], ["Ga", 0.8333, 0.6667, 0.4796], ["Ga", 0.8333, 0.1667, 0.4796], ["N", 0.1667, 0.6667, 0.4661], ["N", 0.3333, 1.0, 0.4661], ["N", 0.1667, 0.1667, 0.4661], ["N", 0.3333, 0.5, 0.4661], ["N", 0.5, 0.8333, 0.4661], ["N", 0.5, 0.3333, 0.4661], ["N", 0.6667, 0.6667, 0.4661], ["N", 0.8333, 1.0, 0.4661], ["N", 0.6667, 0.1667, 0.4661], ["N", 0.8333, 0.5, 0.4661], ["N", 0.0, 0.8333, 0.4661], ["N", 1.0, 0.3333, 0.4661], ["Ga", 0.1667, 0.6667, 0.4251], ["Ga", 0.3333, 1.0, 0.4251], ["Ga", 0.1667, 0.1667, 0.4251], ["Ga", 0.3333, 0.5, 0.4251], ["Ga", 0.5, 0.8333, 0.4251], ["Ga", 0.5, 0.3333, 0.4251], ["Ga", 0.6667, 0.6667, 0.4251], ["Ga", 0.8333, 1.0, 0.4251], ["Ga", 0.6667, 0.1667, 0.4251], ["Ga", 0.8333, 0.5, 0.4251], ["Ga", 0.0, 0.8333, 0.4251], ["Ga", 1.0, 0.3333, 0.4251], ["N", 0.0, 0.5, 0.4117], ["N", 0.1667, 0.8333, 0.4117], ["N", 0.0, 0.0, 0.4117], ["N", 0.1667, 0.3333, 0.4117], ["N", 0.3333, 0.6667, 0.4117], ["N", 0.3333, 0.1667, 0.4117], ["N", 0.5, 0.5, 0.4117], ["N", 0.6667, 0.8333, 0.4117], ["N", 0.5, 0.0, 0.4117], ["N", 0.6667, 0.3333, 0.4117], ["N", 0.8333, 0.6667, 0.4117], ["N", 0.8333, 0.1667, 0.4117], ["Ga", 0.0, 0.5, 0.3706], ["Ga", 0.1667, 0.8333, 0.3706], ["Ga", 0.0, 0.0, 0.3706], ["Ga", 0.1667, 0.3333, 0.3706], ["Ga", 0.3333, 0.6667, 0.3706], ["Ga", 0.3333, 0.1667, 0.3706], ["Ga", 0.5, 0.5, 0.3706], ["Ga", 0.6667, 0.8333, 0.3706], ["Ga", 0.5, 0.0, 0.3706], ["Ga", 0.6667, 0.3333, 0.3706], ["Ga", 0.8333, 0.6667, 0.3706], ["Ga", 0.8333, 0.1667, 0.3706], ["N", 0.1667, 0.6667, 0.3572], ["N", 0.3333, 1.0, 0.3572], ["N", 0.1667, 0.1667, 0.3572], ["N", 0.3333, 0.5, 0.3572], ["N", 0.5, 0.8333, 0.3572], ["N", 0.5, 0.3333, 0.3572], ["N", 0.6667, 0.6667, 0.3572], ["N", 0.8333, 1.0, 0.3572], ["N", 0.6667, 0.1667, 0.3572], ["N", 0.8333, 0.5, 0.3572], ["N", 0.0, 0.8333, 0.3572], ["N", 1.0, 0.3333, 0.3572], ["H", 0.3333, 1.0, 0.3358], ["H", 0.1667, 0.1667, 0.3358], ["H", 0.3333, 0.5, 0.3358], ["H", 0.5, 0.8333, 0.3358], ["H", 0.6667, 0.6667, 0.3358], ["H", 0.6667, 0.1667, 0.3358], ["H", 0.8333, 0.5, 0.3358], ["H", 0.0, 0.8333, 0.3358], ["H", 1.0, 0.3333, 0.3358], ["Ga", 0.0156, 0.5009, 0.9954], ["Ga", 0.1805, 0.8389, 0.0051], ["Ga", 0.0106, 0.0136, 0.9974], ["Ga", 0.1756, 0.3404, 0.9972], ["Ga", 0.3473, 0.6691, 0.9979], ["Ga", 0.3401, 0.1776, 0.0007], ["Ga", 0.5101, 0.5069, 0.0004], ["Ga", 0.6692, 0.8379, 0.9966], ["Ga", 0.5, 0.996, 0.0029], ["Ga", 0.6687, 0.3348, 0.0039], ["Ga", 0.842, 0.6682, 0.0014], ["Ga", 0.8312, 0.1709, 0.9972], ["N", 0.1759, 0.6685, 0.0119], ["N", 0.3362, 0.0101, 0.0155], ["N", 0.1725, 0.1746, 0.0136], ["N", 0.3399, 0.5026, 0.0136], ["N", 0.5062, 0.8316, 0.0151], ["N", 0.5053, 0.3397, 0.0153], ["N", 0.6808, 0.6769, 0.0131], ["N", 0.8382, 0.0052, 0.0102], ["N", 0.6671, 0.1662, 0.0146], ["N", 0.8461, 0.5033, 0.0114], ["N", 0.0083, 0.8397, 0.0107], ["N", 0.0033, 0.3334, 0.0115], ["Ga", 0.1681, 0.6647, 0.0542], ["Ga", 0.3349, 0.0028, 0.0559], ["Ga", 0.1675, 0.1686, 0.0541], ["Ga", 0.3335, 0.4998, 0.054], ["Ga", 0.5005, 0.8316, 0.0549], ["Ga", 0.4997, 0.3342, 0.0554], ["Ga", 0.6676, 0.6687, 0.0543], ["Ga", 0.833, 0.0005, 0.0527], ["Ga", 0.6674, 0.1659, 0.0551], ["Ga", 0.8363, 0.5008, 0.0542], ["Ga", 0.0003, 0.8353, 0.0545], ["Ga", 0.0006, 0.3327, 0.0531], ["N", 0.0, 0.5, 0.0679], ["N", 0.1667, 0.8333, 0.0679], ["N", 0.0, 0.0, 0.0679], ["N", 0.1667, 0.3333, 0.0679], ["N", 0.3333, 0.6667, 0.0679], ["N", 0.3333, 0.1667, 0.0679], ["N", 0.5, 0.5, 0.0679], ["N", 0.6667, 0.8333, 0.0679], ["N", 0.5, 0.0, 0.0679], ["N", 0.6667, 0.3333, 0.0679], ["N", 0.8333, 0.6667, 0.0679], ["N", 0.8333, 0.1667, 0.0679], ["Ga", 0.0, 0.5, 0.109], ["Ga", 0.1667, 0.8333, 0.109], ["Ga", 0.0, 0.0, 0.109], ["Ga", 0.1667, 0.3333, 0.109], ["Ga", 0.3333, 0.6667, 0.109], ["Ga", 0.3333, 0.1667, 0.109], ["Ga", 0.5, 0.5, 0.109], ["Ga", 0.6667, 0.8333, 0.109], ["Ga", 0.5, 0.0, 0.109], ["Ga", 0.6667, 0.3333, 0.109], ["Ga", 0.8333, 0.6667, 0.109], ["Ga", 0.8333, 0.1667, 0.109], ["N", 0.1667, 0.6667, 0.1224], ["N", 0.3333, 1.0, 0.1224], ["N", 0.1667, 0.1667, 0.1224], ["N", 0.3333, 0.5, 0.1224], ["N", 0.5, 0.8333, 0.1224], ["N", 0.5, 0.3333, 0.1224], ["N", 0.6667, 0.6667, 0.1224], ["N", 0.8333, 1.0, 0.1224], ["N", 0.6667, 0.1667, 0.1224], ["N", 0.8333, 0.5, 0.1224], ["N", 0.0, 0.8333, 0.1224], ["N", 1.0, 0.3333, 0.1224], ["Ga", 0.1667, 0.6667, 0.1634], ["Ga", 0.3333, 1.0, 0.1634], ["Ga", 0.1667, 0.1667, 0.1634], ["Ga", 0.3333, 0.5, 0.1634], ["Ga", 0.5, 0.8333, 0.1634], ["Ga", 0.5, 0.3333, 0.1634], ["Ga", 0.6667, 0.6667, 0.1634], ["Ga", 0.8333, 1.0, 0.1634], ["Ga", 0.6667, 0.1667, 0.1634], ["Ga", 0.8333, 0.5, 0.1634], ["Ga", 0.0, 0.8333, 0.1634], ["Ga", 1.0, 0.3333, 0.1634], ["N", 0.0, 0.5, 0.1769], ["N", 0.1667, 0.8333, 0.1769], ["N", 0.0, 0.0, 0.1769], ["N", 0.1667, 0.3333, 0.1769], ["N", 0.3333, 0.6667, 0.1769], ["N", 0.3333, 0.1667, 0.1769], ["N", 0.5, 0.5, 0.1769], ["N", 0.6667, 0.8333, 0.1769], ["N", 0.5, 0.0, 0.1769], ["N", 0.6667, 0.3333, 0.1769], ["N", 0.8333, 0.6667, 0.1769], ["N", 0.8333, 0.1667, 0.1769], ["Ga", 0.0, 0.5, 0.2179], ["Ga", 0.1667, 0.8333, 0.2179], ["Ga", 0.0, 0.0, 0.2179], ["Ga", 0.1667, 0.3333, 0.2179], ["Ga", 0.3333, 0.6667, 0.2179], ["Ga", 0.3333, 0.1667, 0.2179], ["Ga", 0.5, 0.5, 0.2179], ["Ga", 0.6667, 0.8333, 0.2179], ["Ga", 0.5, 0.0, 0.2179], ["Ga", 0.6667, 0.3333, 0.2179], ["Ga", 0.8333, 0.6667, 0.2179], ["Ga", 0.8333, 0.1667, 0.2179], ["N", 0.1667, 0.6667, 0.2313], ["N", 0.3333, 1.0, 0.2313], ["N", 0.1667, 0.1667, 0.2313], ["N", 0.3333, 0.5, 0.2313], ["N", 0.5, 0.8333, 0.2313], ["N", 0.5, 0.3333, 0.2313], ["N", 0.6667, 0.6667, 0.2313], ["N", 0.8333, 1.0, 0.2313], ["N", 0.6667, 0.1667, 0.2313], ["N", 0.8333, 0.5, 0.2313], ["N", 0.0, 0.8333, 0.2313], ["N", 1.0, 0.3333, 0.2313], ["H", 0.3333, 1.0, 0.2527], ["H", 0.1667, 0.1667, 0.2527], ["H", 0.3333, 0.5, 0.2527], ["H", 0.5, 0.8333, 0.2527], ["H", 0.6667, 0.6667, 0.2527], ["H", 0.6667, 0.1667, 0.2527], ["H", 0.8333, 0.5, 0.2527], ["H", 0.0, 0.8333, 0.2527], ["H", 1.0, 0.3333, 0.2527], ["O", 0.3006, 0.6799, 0.6574], ["Si", 0.432, 0.1718, 0.7391], ["Si", 0.1964, 0.1964, 0.9473], ["Al", 0.599, 0.9982, 0.8019], ["N", 0.0382, 0.7738, 0.8534], ["O", 0.3308, 0.2875, 0.8558], ["N", 0.4625, 0.8581, 0.9134], ["N", 0.5043, 0.9841, 0.8348], ["Al", 0.6962, 0.7939, 0.7688], ["Al", 0.8778, 0.0933, 0.6464], ["O", 0.9443, 0.264, 0.6592], ["N", 0.0569, 0.5, 0.9557], ["N", 0.7462, 0.4237, 0.7811], ["O", 0.8513, 0.4608, 0.6533], ["Si", 0.7028, 0.3989, 0.8951], ["Al", 0.4781, 0.4637, 0.7662], ["N", 0.852, 0.3243, 0.8201], ["O", 0.5559, 0.7054, 0.6711], ["N", 0.199, 0.3486, 0.9564], ["Si", 0.8829, 0.6217, 0.6599], ["N", 0.048, 0.942, 0.6959], ["N", 0.2281, 0.5384, 0.9061], ["Si", 0.4233, 0.7253, 0.6813], ["N", 0.2357, 0.8287, 0.7689], ["Si", 0.4794, 0.0357, 0.6891], ["O", 0.2668, 0.7314, 0.8201], ["Si", 0.2049, 0.4989, 0.9418], ["N", 0.669, 0.2841, 0.8695], ["N", 0.619, 0.8173, 0.9581], ["Al", 0.3865, 0.0481, 0.9474], ["N", 0.0019, 0.6353, 0.7929], ["N", 0.7649, 0.5817, 0.8875], ["Al", 0.8231, 0.0814, 0.7551], ["N", 0.534, 0.6333, 0.9097], ["Si", 0.0322, 0.7906, 0.7077], ["O", 0.2994, 0.4114, 0.7564], ["Al", 0.2509, 0.4359, 0.7914], ["N", 0.8067, 0.7265, 0.784], ["O", 0.8925, 0.2578, 0.7655], ["O", 0.0602, 0.0554, 0.9601], ["N", 0.1974, 0.1737, 0.9118], ["Si", 0.9127, 0.016, 0.8593], ["N", 0.5304, 0.1201, 0.7204], ["N", 0.3492, 0.1912, 0.9593], ["O", 0.6721, 0.8395, 0.6248], ["N", 0.789, 0.0983, 0.7161], ["Al", 0.0586, 0.7928, 0.9255], ["Si", 0.8627, 0.6994, 0.8587], ["N", 0.0806, 0.5127, 0.6266], ["O", 0.8062, 0.9337, 0.67], ["O", 0.9439, 0.6655, 0.9505], ["Si", 0.047, 0.04, 0.9001], ["O", 0.3884, 0.1031, 0.771], ["O", 0.4113, 0.4315, 0.8038], ["O", 0.6436, 0.1615, 0.7843], ["N", 0.4259, 0.9337, 0.9676], ["Al", 0.8565, 0.977, 0.7073], ["Si", 0.811, 0.3091, 0.7863], ["Al", 0.4165, 0.694, 0.8942], ["N", 0.8502, 0.9284, 0.7435], ["N", 0.2657, 0.7634, 0.8733], ["O", 0.0058, 0.7737, 0.7423], ["N", 0.5473, 0.6415, 0.7539], ["Si", 0.0727, 0.69, 0.762], ["Si", 0.1728, 0.6305, 0.709], ["O", 0.334, 0.0269, 0.6739], ["Si", 0.1705, 0.6796, 0.6402], ["Si", 0.8297, 0.5932, 0.7961], ["Al", 0.3245, 0.9833, 0.6364], ["Al", 0.7341, 0.3803, 0.8372], ["Al", 0.3464, 0.9134, 0.898], ["O", 0.2578, 0.3317, 0.622], ["N", 0.0502, 0.5062, 0.6872], ["N", 0.6359, 0.1523, 0.6732], ["Al", 0.3718, 0.5932, 0.7446], ["O", 0.1175, 0.3639, 0.8141], ["O", 0.0497, 0.7199, 0.65], ["N", 0.013, 0.083, 0.6262], ["N", 0.3479, 0.0579, 0.8752], ["O", 0.7856, 0.3548, 0.7138], ["N", 0.5349, 0.29, 0.8238], ["Al", 0.6206, 0.7211, 0.8499], ["O", 0.0427, 0.6321, 0.9072], ["O", 0.0762, 0.0372, 0.8635], ["O", 0.4978, 0.0371, 0.6257], ["N", 0.53, 0.3714, 0.9064], ["O", 0.6443, 0.3272, 0.9652], ["N", 0.3623, 0.6437, 0.9563], ["Al", 0.5149, 0.3571, 0.947], ["Al", 0.5633, 0.2692, 0.7872], ["Al", 0.35, 0.2227, 0.8885], ["N", 0.053, 0.5716, 0.7364], ["O", 0.271, 0.1005, 0.6231], ["O", 0.9085, 0.0513, 0.8928], ["Si", 0.7045, 0.777, 0.6523], ["O", 0.249, 0.989, 0.8181], ["O", 0.5104, 0.3302, 0.7527], ["Si", 0.5878, 0.539, 0.8911], ["N", 0.8092, 0.8342, 0.8519], ["Si", 0.6475, 0.1684, 0.6383], ["N", 0.5551, 0.5349, 0.8547], ["O", 0.6466, 0.2986, 0.6241], ["Si", 0.7102, 0.1887, 0.7077], ["O", 0.1165, 0.9986, 0.7735], ["O", 0.3024, 0.1441, 0.7192], ["N", 0.8911, 0.6341, 0.6962], ["O", 0.7826, 0.183, 0.9602], ["O", 0.4791, 0.8529, 0.7825], ["N", 0.7864, 0.681, 0.6408], ["O", 0.7305, 0.9689, 0.7847], ["O", 0.9928, 0.8819, 0.9089], ["N", 0.5448, 0.5188, 0.9618], ["Si", 0.9511, 0.5321, 0.9354], ["Si", 0.9924, 0.3311, 0.8364], ["Si", 0.9241, 0.5029, 0.7105], ["N", 0.2571, 0.8163, 0.6179], ["Si", 0.5296, 0.6454, 0.9461], ["O", 0.9317, 0.1556, 0.8432], ["Al", 0.0352, 0.6311, 0.8322], ["O", 0.474, 0.8899, 0.6849], ["N", 0.8036, 0.3893, 0.9222], ["O", 0.5497, 0.1466, 0.9284], ["Si", 0.2385, 0.9746, 0.7852], ["Si", 0.212, 0.0711, 0.6915], ["O", 0.2171, 0.1867, 0.6699], ["N", 0.051, 0.4924, 0.8554], ["Si", 0.458, 0.3871, 0.8356], ["O", 0.2409, 0.9152, 0.9273], ["Al", 0.1796, 0.9564, 0.8525], ["Al", 0.9504, 0.8707, 0.7646], ["Si", 0.3869, 0.815, 0.8461], ["Si", 0.9821, 0.4238, 0.6564], ["Si", 0.1821, 0.1786, 0.6366], ["Al", 0.5091, 0.1386, 0.8523], ["N", 0.8193, 0.5715, 0.8321], ["O", 0.2751, 0.6028, 0.7753], ["O", 0.1785, 0.7835, 0.7023], ["N", 0.4707, 0.732, 0.8554], ["Si", 0.1425, 0.5923, 0.8842], ["N", 0.3316, 0.6432, 0.7109], ["Si", 0.4755, 0.8377, 0.9478], ["Si", 0.7007, 0.245, 0.9436], ["Si", 0.3175, 0.7589, 0.7877], ["O", 0.7601, 0.1246, 0.624]]}, "structure_after_r2scan": {"lattice_angstrom": [[9.567, 5.524, 0.0], [-9.567, 5.524, 0.0], [0.0, 0.0, 47.674]], "sites_fractional": [["Ga", 0.9996, 0.4944, 0.5907], ["Ga", 0.1614, 0.8257, 0.5867], ["Ga", 0.9951, 0.0061, 0.5904], ["Ga", 0.1664, 0.3323, 0.5901], ["Ga", 0.3218, 0.676, 0.5864], ["Ga", 0.3229, 0.1609, 0.5853], ["Ga", 0.49, 0.4974, 0.5853], ["Ga", 0.6625, 0.8317, 0.5877], ["Ga", 0.4946, 0.0008, 0.5862], ["Ga", 0.6624, 0.3319, 0.5881], ["Ga", 0.8225, 0.6673, 0.5969], ["Ga", 0.8224, 0.1597, 0.5862], ["N", 0.1531, 0.6572, 0.5721], ["N", 0.3285, 0.9983, 0.5731], ["N", 0.1614, 0.1662, 0.5733], ["N", 0.3275, 0.5067, 0.576], ["N", 0.4964, 0.8341, 0.5754], ["N", 0.4931, 0.3316, 0.5756], ["N", 0.6624, 0.6624, 0.5767], ["N", 0.8271, 0.9962, 0.5742], ["N", 0.6608, 0.1662, 0.5731], ["N", 0.8318, 0.5041, 0.579], ["N", 0.9913, 0.8314, 0.5791], ["N", 0.995, 0.326, 0.5764], ["Ga", 0.1645, 0.6651, 0.5326], ["Ga", 0.3328, 0.9997, 0.5329], ["Ga", 0.1651, 0.1663, 0.5335], ["Ga", 0.3313, 0.5003, 0.5339], ["Ga", 0.5001, 0.8336, 0.5336], ["Ga", 0.4994, 0.3325, 0.5336], ["Ga", 0.6683, 0.6667, 0.5345], ["Ga", 0.8337, 0.0, 0.5338], ["Ga", 0.6663, 0.1668, 0.533], ["Ga", 0.8347, 0.5027, 0.536], ["Ga", 0.9975, 0.8328, 0.5358], ["Ga", 0.0, 0.3331, 0.5347], ["N", 0.0, 0.5, 0.5206], ["N", 0.1667, 0.8333, 0.5206], ["N", 0.0, 0.0, 0.5206], ["N", 0.1667, 0.3333, 0.5206], ["N", 0.3333, 0.6667, 0.5206], ["N", 0.3333, 0.1667, 0.5206], ["N", 0.5, 0.5, 0.5206], ["N", 0.6667, 0.8333, 0.5206], ["N", 0.5, 0.0, 0.5206], ["N", 0.6667, 0.3333, 0.5206], ["N", 0.8333, 0.6667, 0.5206], ["N", 0.8333, 0.1667, 0.5206], ["Ga", 0.0, 0.5, 0.4796], ["Ga", 0.1667, 0.8333, 0.4796], ["Ga", 0.0, 0.0, 0.4796], ["Ga", 0.1667, 0.3333, 0.4796], ["Ga", 0.3333, 0.6667, 0.4796], ["Ga", 0.3333, 0.1667, 0.4796], ["Ga", 0.5, 0.5, 0.4796], ["Ga", 0.6667, 0.8333, 0.4796], ["Ga", 0.5, 0.0, 0.4796], ["Ga", 0.6667, 0.3333, 0.4796], ["Ga", 0.8333, 0.6667, 0.4796], ["Ga", 0.8333, 0.1667, 0.4796], ["N", 0.1667, 0.6667, 0.4661], ["N", 0.3333, 1.0, 0.4661], ["N", 0.1667, 0.1667, 0.4661], ["N", 0.3333, 0.5, 0.4661], ["N", 0.5, 0.8333, 0.4661], ["N", 0.5, 0.3333, 0.4661], ["N", 0.6667, 0.6667, 0.4661], ["N", 0.8333, 1.0, 0.4661], ["N", 0.6667, 0.1667, 0.4661], ["N", 0.8333, 0.5, 0.4661], ["N", 0.0, 0.8333, 0.4661], ["N", 1.0, 0.3333, 0.4661], ["Ga", 0.1667, 0.6667, 0.4251], ["Ga", 0.3333, 1.0, 0.4251], ["Ga", 0.1667, 0.1667, 0.4251], ["Ga", 0.3333, 0.5, 0.4251], ["Ga", 0.5, 0.8333, 0.4251], ["Ga", 0.5, 0.3333, 0.4251], ["Ga", 0.6667, 0.6667, 0.4251], ["Ga", 0.8333, 1.0, 0.4251], ["Ga", 0.6667, 0.1667, 0.4251], ["Ga", 0.8333, 0.5, 0.4251], ["Ga", 0.0, 0.8333, 0.4251], ["Ga", 1.0, 0.3333, 0.4251], ["N", 0.0, 0.5, 0.4117], ["N", 0.1667, 0.8333, 0.4117], ["N", 0.0, 0.0, 0.4117], ["N", 0.1667, 0.3333, 0.4117], ["N", 0.3333, 0.6667, 0.4117], ["N", 0.3333, 0.1667, 0.4117], ["N", 0.5, 0.5, 0.4117], ["N", 0.6667, 0.8333, 0.4117], ["N", 0.5, 0.0, 0.4117], ["N", 0.6667, 0.3333, 0.4117], ["N", 0.8333, 0.6667, 0.4117], ["N", 0.8333, 0.1667, 0.4117], ["Ga", 0.0, 0.5, 0.3706], ["Ga", 0.1667, 0.8333, 0.3706], ["Ga", 0.0, 0.0, 0.3706], ["Ga", 0.1667, 0.3333, 0.3706], ["Ga", 0.3333, 0.6667, 0.3706], ["Ga", 0.3333, 0.1667, 0.3706], ["Ga", 0.5, 0.5, 0.3706], ["Ga", 0.6667, 0.8333, 0.3706], ["Ga", 0.5, 0.0, 0.3706], ["Ga", 0.6667, 0.3333, 0.3706], ["Ga", 0.8333, 0.6667, 0.3706], ["Ga", 0.8333, 0.1667, 0.3706], ["N", 0.1667, 0.6667, 0.3572], ["N", 0.3333, 1.0, 0.3572], ["N", 0.1667, 0.1667, 0.3572], ["N", 0.3333, 0.5, 0.3572], ["N", 0.5, 0.8333, 0.3572], ["N", 0.5, 0.3333, 0.3572], ["N", 0.6667, 0.6667, 0.3572], ["N", 0.8333, 1.0, 0.3572], ["N", 0.6667, 0.1667, 0.3572], ["N", 0.8333, 0.5, 0.3572], ["N", 0.0, 0.8333, 0.3572], ["N", 1.0, 0.3333, 0.3572], ["H", 0.3333, 1.0, 0.3358], ["H", 0.1667, 0.1667, 0.3358], ["H", 0.3333, 0.5, 0.3358], ["H", 0.5, 0.8333, 0.3358], ["H", 0.6667, 0.6667, 0.3358], ["H", 0.6667, 0.1667, 0.3358], ["H", 0.8333, 0.5, 0.3358], ["H", 0.0, 0.8333, 0.3358], ["H", 1.0, 0.3333, 0.3358], ["Ga", 0.0141, 0.4971, 0.9962], ["Ga", 0.1921, 0.8383, 0.0018], ["Ga", 0.0104, 0.0085, 0.9984], ["Ga", 0.1748, 0.3356, 0.9979], ["Ga", 0.345, 0.663, 0.9988], ["Ga", 0.3396, 0.1745, 0.0013], ["Ga", 0.5109, 0.5043, 0.001], ["Ga", 0.668, 0.834, 0.9971], ["Ga", 0.4979, 0.9922, 0.0033], ["Ga", 0.668, 0.3314, 0.004], ["Ga", 0.8456, 0.6665, 1.0], ["Ga", 0.8313, 0.1674, 0.998], ["N", 0.1755, 0.6645, 0.0123], ["N", 0.3381, 0.0099, 0.0161], ["N", 0.1724, 0.1716, 0.0142], ["N", 0.3398, 0.4985, 0.0141], ["N", 0.505, 0.8284, 0.0154], ["N", 0.5055, 0.3373, 0.0156], ["N", 0.6832, 0.6748, 0.013], ["N", 0.8376, 0.0015, 0.0108], ["N", 0.6662, 0.1626, 0.0148], ["N", 0.8452, 0.5001, 0.0116], ["N", 0.0136, 0.8365, 0.0102], ["N", 0.0033, 0.3301, 0.0121], ["Ga", 0.168, 0.6654, 0.0539], ["Ga", 0.3338, 0.0019, 0.0559], ["Ga", 0.1675, 0.1684, 0.0543], ["Ga", 0.3334, 0.4994, 0.0542], ["Ga", 0.5004, 0.8315, 0.055], ["Ga", 0.4995, 0.3338, 0.0554], ["Ga", 0.6688, 0.6689, 0.0539], ["Ga", 0.833, 0.0, 0.0528], ["Ga", 0.6668, 0.1653, 0.0551], ["Ga", 0.8363, 0.5009, 0.0539], ["Ga", 0.002, 0.8348, 0.0535], ["Ga", 0.0006, 0.3325, 0.0532], ["N", 0.0, 0.5, 0.0679], ["N", 0.1667, 0.8333, 0.0679], ["N", 0.0, 0.0, 0.0679], ["N", 0.1667, 0.3333, 0.0679], ["N", 0.3333, 0.6667, 0.0679], ["N", 0.3333, 0.1667, 0.0679], ["N", 0.5, 0.5, 0.0679], ["N", 0.6667, 0.8333, 0.0679], ["N", 0.5, 0.0, 0.0679], ["N", 0.6667, 0.3333, 0.0679], ["N", 0.8333, 0.6667, 0.0679], ["N", 0.8333, 0.1667, 0.0679], ["Ga", 0.0, 0.5, 0.109], ["Ga", 0.1667, 0.8333, 0.109], ["Ga", 0.0, 0.0, 0.109], ["Ga", 0.1667, 0.3333, 0.109], ["Ga", 0.3333, 0.6667, 0.109], ["Ga", 0.3333, 0.1667, 0.109], ["Ga", 0.5, 0.5, 0.109], ["Ga", 0.6667, 0.8333, 0.109], ["Ga", 0.5, 0.0, 0.109], ["Ga", 0.6667, 0.3333, 0.109], ["Ga", 0.8333, 0.6667, 0.109], ["Ga", 0.8333, 0.1667, 0.109], ["N", 0.1667, 0.6667, 0.1224], ["N", 0.3333, 1.0, 0.1224], ["N", 0.1667, 0.1667, 0.1224], ["N", 0.3333, 0.5, 0.1224], ["N", 0.5, 0.8333, 0.1224], ["N", 0.5, 0.3333, 0.1224], ["N", 0.6667, 0.6667, 0.1224], ["N", 0.8333, 1.0, 0.1224], ["N", 0.6667, 0.1667, 0.1224], ["N", 0.8333, 0.5, 0.1224], ["N", 0.0, 0.8333, 0.1224], ["N", 1.0, 0.3333, 0.1224], ["Ga", 0.1667, 0.6667, 0.1634], ["Ga", 0.3333, 1.0, 0.1634], ["Ga", 0.1667, 0.1667, 0.1634], ["Ga", 0.3333, 0.5, 0.1634], ["Ga", 0.5, 0.8333, 0.1634], ["Ga", 0.5, 0.3333, 0.1634], ["Ga", 0.6667, 0.6667, 0.1634], ["Ga", 0.8333, 1.0, 0.1634], ["Ga", 0.6667, 0.1667, 0.1634], ["Ga", 0.8333, 0.5, 0.1634], ["Ga", 0.0, 0.8333, 0.1634], ["Ga", 1.0, 0.3333, 0.1634], ["N", 0.0, 0.5, 0.1769], ["N", 0.1667, 0.8333, 0.1769], ["N", 0.0, 0.0, 0.1769], ["N", 0.1667, 0.3333, 0.1769], ["N", 0.3333, 0.6667, 0.1769], ["N", 0.3333, 0.1667, 0.1769], ["N", 0.5, 0.5, 0.1769], ["N", 0.6667, 0.8333, 0.1769], ["N", 0.5, 0.0, 0.1769], ["N", 0.6667, 0.3333, 0.1769], ["N", 0.8333, 0.6667, 0.1769], ["N", 0.8333, 0.1667, 0.1769], ["Ga", 0.0, 0.5, 0.2179], ["Ga", 0.1667, 0.8333, 0.2179], ["Ga", 0.0, 0.0, 0.2179], ["Ga", 0.1667, 0.3333, 0.2179], ["Ga", 0.3333, 0.6667, 0.2179], ["Ga", 0.3333, 0.1667, 0.2179], ["Ga", 0.5, 0.5, 0.2179], ["Ga", 0.6667, 0.8333, 0.2179], ["Ga", 0.5, 0.0, 0.2179], ["Ga", 0.6667, 0.3333, 0.2179], ["Ga", 0.8333, 0.6667, 0.2179], ["Ga", 0.8333, 0.1667, 0.2179], ["N", 0.1667, 0.6667, 0.2313], ["N", 0.3333, 1.0, 0.2313], ["N", 0.1667, 0.1667, 0.2313], ["N", 0.3333, 0.5, 0.2313], ["N", 0.5, 0.8333, 0.2313], ["N", 0.5, 0.3333, 0.2313], ["N", 0.6667, 0.6667, 0.2313], ["N", 0.8333, 1.0, 0.2313], ["N", 0.6667, 0.1667, 0.2313], ["N", 0.8333, 0.5, 0.2313], ["N", 0.0, 0.8333, 0.2313], ["N", 1.0, 0.3333, 0.2313], ["H", 0.3333, 1.0, 0.2527], ["H", 0.1667, 0.1667, 0.2527], ["H", 0.3333, 0.5, 0.2527], ["H", 0.5, 0.8333, 0.2527], ["H", 0.6667, 0.6667, 0.2527], ["H", 0.6667, 0.1667, 0.2527], ["H", 0.8333, 0.5, 0.2527], ["H", 0.0, 0.8333, 0.2527], ["H", 1.0, 0.3333, 0.2527], ["O", 0.2931, 0.6695, 0.6583], ["Si", 0.4235, 0.1571, 0.74], ["Si", 0.191, 0.1874, 0.9479], ["Al", 0.59, 0.9827, 0.8027], ["N", 0.0307, 0.7591, 0.8556], ["O", 0.3216, 0.2766, 0.8568], ["N", 0.4507, 0.844, 0.9147], ["N", 0.4985, 0.9699, 0.8361], ["Al", 0.6871, 0.7785, 0.7695], ["Al", 0.8706, 0.0809, 0.6469], ["O", 0.9397, 0.2521, 0.6603], ["N", 0.0519, 0.49, 0.9568], ["N", 0.7355, 0.4079, 0.7831], ["O", 0.8464, 0.4478, 0.6545], ["Si", 0.6959, 0.3864, 0.8956], ["Al", 0.4703, 0.4493, 0.7669], ["N", 0.8432, 0.3093, 0.8212], ["O", 0.5494, 0.6959, 0.671], ["N", 0.1959, 0.3404, 0.9575], ["Si", 0.876, 0.6085, 0.6608], ["N", 0.0416, 0.9294, 0.6976], ["N", 0.2222, 0.5284, 0.9072], ["Si", 0.4163, 0.714, 0.6819], ["N", 0.2269, 0.8127, 0.7699], ["Si", 0.4731, 0.0244, 0.6898], ["O", 0.2573, 0.7143, 0.821], ["Si", 0.199, 0.4883, 0.9424], ["N", 0.6621, 0.2705, 0.8705], ["N", 0.6075, 0.8094, 0.9594], ["Al", 0.3755, 0.036, 0.9474], ["N", 0.993, 0.6223, 0.7941], ["N", 0.757, 0.5691, 0.8889], ["Al", 0.814, 0.0662, 0.7563], ["N", 0.5284, 0.6228, 0.9106], ["Si", 0.0247, 0.777, 0.7087], ["O", 0.291, 0.3953, 0.7573], ["Al", 0.242, 0.4201, 0.792], ["N", 0.7967, 0.7127, 0.7857], ["O", 0.8835, 0.2418, 0.7672], ["O", 0.0559, 0.0502, 0.9615], ["N", 0.1902, 0.1609, 0.9128], ["Si", 0.9039, 0.0023, 0.8603], ["N", 0.5229, 0.1068, 0.7213], ["N", 0.3439, 0.1824, 0.9602], ["O", 0.6793, 0.8411, 0.6256], ["N", 0.7814, 0.0852, 0.7175], ["Al", 0.0502, 0.7784, 0.9251], ["Si", 0.8539, 0.6856, 0.8596], ["N", 0.076, 0.5041, 0.6273], ["O", 0.8003, 0.9227, 0.6713], ["O", 0.9392, 0.6544, 0.9518], ["Si", 0.0393, 0.0272, 0.9009], ["O", 0.3783, 0.0877, 0.7719], ["O", 0.4033, 0.4183, 0.8047], ["O", 0.633, 0.1462, 0.7857], ["N", 0.3986, 0.9125, 0.9697], ["Al", 0.8482, 0.965, 0.7086], ["Si", 0.8004, 0.293, 0.7874], ["Al", 0.4096, 0.6814, 0.8948], ["N", 0.8409, 0.913, 0.7446], ["N", 0.2593, 0.7495, 0.874], ["O", 0.9957, 0.7578, 0.7434], ["N", 0.5375, 0.6264, 0.7552], ["Si", 0.0633, 0.6747, 0.7629], ["Si", 0.1665, 0.6183, 0.7097], ["O", 0.3277, 0.0157, 0.6746], ["Si", 0.1649, 0.6711, 0.6407], ["Si", 0.82, 0.5788, 0.797], ["Al", 0.3216, 0.9782, 0.637], ["Al", 0.7254, 0.3659, 0.8378], ["Al", 0.3383, 0.9004, 0.8979], ["O", 0.2493, 0.3252, 0.6237], ["N", 0.0445, 0.4921, 0.6881], ["N", 0.6297, 0.1421, 0.6741], ["Al", 0.3632, 0.5775, 0.7453], ["O", 0.1112, 0.3489, 0.8153], ["O", 0.0419, 0.7071, 0.6508], ["N", 0.0084, 0.0716, 0.6275], ["N", 0.3408, 0.0457, 0.8762], ["O", 0.7791, 0.342, 0.7154], ["N", 0.5246, 0.2742, 0.8252], ["Al", 0.6133, 0.7077, 0.8497], ["O", 0.0362, 0.6188, 0.9082], ["O", 0.0676, 0.0212, 0.8648], ["O", 0.4943, 0.0301, 0.6263], ["N", 0.5218, 0.3585, 0.9074], ["O", 0.6368, 0.3174, 0.9658], ["N", 0.3545, 0.6327, 0.9576], ["Al", 0.5085, 0.3494, 0.9474], ["Al", 0.5528, 0.2537, 0.7884], ["Al", 0.3421, 0.2104, 0.8889], ["N", 0.0457, 0.5578, 0.7371], ["O", 0.2705, 0.0978, 0.624], ["O", 0.9009, 0.0389, 0.8939], ["Si", 0.7006, 0.7685, 0.6529], ["O", 0.2419, 0.9722, 0.819], ["O", 0.5013, 0.3146, 0.7539], ["Si", 0.5801, 0.5263, 0.8919], ["N", 0.8009, 0.8203, 0.8536], ["Si", 0.6436, 0.1618, 0.6392], ["N", 0.5462, 0.5216, 0.8558], ["O", 0.641, 0.2914, 0.625], ["Si", 0.7042, 0.1763, 0.7086], ["O", 0.1053, 0.981, 0.7754], ["O", 0.294, 0.1304, 0.7202], ["N", 0.8848, 0.6201, 0.697], ["O", 0.7773, 0.1756, 0.9616], ["O", 0.4694, 0.834, 0.7846], ["N", 0.7801, 0.67, 0.642], ["O", 0.7217, 0.9544, 0.7861], ["O", 0.9818, 0.8716, 0.9118], ["N", 0.5424, 0.5128, 0.9626], ["Si", 0.945, 0.5194, 0.9362], ["Si", 0.9842, 0.3175, 0.8369], ["Si", 0.9178, 0.4892, 0.711], ["N", 0.2516, 0.8103, 0.6192], ["Si", 0.5264, 0.6385, 0.9464], ["O", 0.9247, 0.1434, 0.8449], ["Al", 0.0259, 0.6164, 0.8331], ["O", 0.4683, 0.8789, 0.6857], ["N", 0.7964, 0.3778, 0.9232], ["O", 0.5426, 0.1289, 0.9306], ["Si", 0.2293, 0.9579, 0.786], ["Si", 0.2041, 0.0581, 0.6924], ["O", 0.2104, 0.1756, 0.671], ["N", 0.0416, 0.4773, 0.8565], ["Si", 0.4491, 0.3731, 0.8364], ["O", 0.232, 0.9017, 0.9274], ["Al", 0.1722, 0.9416, 0.8531], ["Al", 0.9401, 0.8541, 0.7658], ["Si", 0.3797, 0.7998, 0.8463], ["Si", 0.9786, 0.4125, 0.657], ["Si", 0.1771, 0.171, 0.6377], ["Al", 0.5023, 0.1247, 0.853], ["N", 0.81, 0.5573, 0.8334], ["O", 0.2639, 0.5853, 0.776], ["O", 0.1724, 0.7718, 0.7036], ["N", 0.464, 0.7179, 0.8565], ["Si", 0.1359, 0.5784, 0.8846], ["N", 0.326, 0.632, 0.7117], ["Si", 0.4586, 0.8218, 0.949], ["Si", 0.6942, 0.2346, 0.9443], ["Si", 0.3072, 0.7411, 0.7884], ["O", 0.7577, 0.1208, 0.6246]]}, "definitions": "The barrier for holes is the channel's valence edge less the insulator's, and that for electrons is the insulator's conduction edge less the channel's. By our own rule, the glass's valence edge passes over one filled level for every 20 anions, which in oxides usually puts it 0.2 to 0.7 eV under the highest, and with nitrogen can put it further. Its conduction edge passes over up to as many empty levels that are spread over fewer than ten atoms.", "run_times": ["r²SCAN and HSE06 on the channel's crystal (4 atoms): 11 s on 16 vCPUs (Intel Xeon).", "melt, quench and vibrations of the glass with PET-MAD, 6 runs (122 atoms): 2,355 to 3,455 s each on 4 vCPUs (AMD EPYC).", "r²SCAN relaxation of the glass in the DFT code, 6 runs (122 atoms): 114 to 512 s each on 16 vCPUs (AMD EPYC, Intel Xeon).", "levels of the glass in the DFT code, once with HSE06 and twice with dielectric-dependent PBE0, 6 runs (122 atoms): 150 to 488 s each on 16 vCPUs (AMD EPYC, Intel Xeon).", "melt and quench of the insulator on the channel with PET-MAD, 10 runs (312 atoms): 882 to 1,394 s each on 16 vCPUs (AMD EPYC, Intel Xeon).", "r²SCAN relaxation of the stack in the DFT code, 10 runs (402 atoms): 335 to 996 s each on 16 vCPUs (AMD EPYC, Intel Xeon)."]}